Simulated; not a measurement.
{"formula": "Ca2MnScO6", "space_group": "P2_1/c", "property": "Bader charges", "method": {"name": "r²SCAN+U (U = 1.7 eV on Mn), with Bader's analysis of the density", "program": "our DFT code", "known_error": "In our tests on over 100 crystals, our DFT code's and VASP's mean charges of an element differed by 0.01 e in the median, and by about 0.3 e at most, in perchlorates, where our DFT code's match a calculation with all the electrons."}, "notes": ["A Bader charge is not an oxidation state: in a salt it's usually smaller, and in an alloy it also counts how the atoms share the space.", "Our own script averages the atoms' charges, and gives any maximum of the density on a bond between two like atoms of a non-metal or metalloid to those atoms.", "Electrons between the atoms, as in an electride, count as an atom's unless the density has a maximum there.", "The remaining notes are on the crystal's structure and ground state.", "r²SCAN+U can choose the wrong magnetic order, or give one to a crystal that really has none."], "caution": "The crystal's structure or ground state is in some doubt; see the notes after the results.", "values": {"mean_charges_e": {"Ca": 1.6, "Mn": 2.05, "Sc": 2.06, "O": -1.22}, "mean_basin_volumes_Å3": {"Ca": 11.4, "Mn": 6.4, "Sc": 8.0, "O": 12.8}}, "structure": {"cell": {"a": 5.404, "b": 5.523, "c": 9.329, "beta": 125.16}, "sites": [["Ca", "4e", 0.2355, 0.0486, 0.7497], ["Mn", "2a", 0, 0, 0], ["Sc", "2d", 0.5, 0, 0.5], ["O", "4e", 0.1478, 0.2224, 0.4521], ["O", "4e", 0.2339, 0.7001, 0.456], ["O", "4e", 0.3262, 0.0226, 0.2371]], "relaxed_in": "r²SCAN+U (U = 1.7 eV on Mn)", "starting_structure": "a calculated one from the Alexandria database"}, "ground_state": {"method": "r²SCAN+U", "program": "our DFT code", "energy_above_hull_meV_per_atom": 77, "magnetic_order": "ferromagnetic"}, "notes_on_the_results": {"notes": ["The remaining notes are on the crystal's structure and ground state.", "The crystal comes out as a metal with its U, which suits insulators: a U favours moments, and an order of charges or orbitals that would open a gap can be missed."]}, "run_times": {"this_property": ["Our DFT code, r²SCAN+U single point with Bader charges (20 atoms, 392 k-points, spin-polarised): 83 s on 16 vCPUs (AMD EPYC)."]}}